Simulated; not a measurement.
{"material": "monolayer HfSe₂ on NiSi₂(110)", "family": "contacts to monolayer semiconductors", "design": {"channel": "HfSe2", "contact": "NiSi2", "face": "(110)"}, "system": "monolayer HfSe₂ on NiSi₂(110)", "channel": "HfSe₂", "contact": "NiSi₂", "contact_structure": "fluorite", "contact_face": "(110)", "method": "One unstrained sheet on a slab of the contact, relaxed in r²SCAN+rVV10 by our DFT code, with 0.1 eV of Gaussian smearing, from a structure that the learned potential PET-MAD had chosen and relaxed. The free sheet's HSE06 band edges, with spin–orbit shifts from r²SCAN in VASP, are placed by the electrostatic potential at the sheet's innermost atoms. The values are the cells' weighted mean.", "check_against_measurements": {"summary": "Against published spectra of 18 monolayers on clean conductors (such as those of Bruix et al.), hole barriers were 0.20 eV off (root mean square, and 0.64 at worst), and the change from one channel to another 0.13 eV off, while three monolayer transistors' electron barriers (Xing et al. and Liu et al.) were 0.16 to 0.63 eV under the calculated ones. The change from one contact to another is much less sure: in those spectra it was 0.23 eV off, no better than predicting no change (0.20), and in devices, mostly of thicker flakes that were calculated as one sheet, it was 0.34 eV off against 0.42, a gain that rests on one laboratory's series, with only 5 of 14 large calculated changes measured at half their size or more. One more measured contact gave no result, as its relaxation didn't settle. A later comparison, with one spectrum each of MoSSe, WSSe, PtTe₂, phosphorene, arsenene and PbI₂ (such as that of Sakano et al.), was worse: their hole barriers were 0.38 eV off (0.73 for phosphorene), and a change of channel 0.41 eV, against 0.73 for predicting none. Beyond those, only the dichalcogenides of Mo and W, PtSe₂, InSe and GaSe were compared. The other properties, the metallic compounds and most of the other contacts weren't.", "properties": {"electron barrier": {"bar": "missed, with an error of 0.23 eV in a change of contact in spectra, against 0.20 for predicting no change, though it met the bar in devices and, over all the spectra, for a change of channel", "least_change_taken_as_resolved": "0.45 eV"}, "hole barrier": {"bar": "missed, with an error of 0.23 eV in a change of contact in spectra, against 0.20 for predicting no change, though it met the bar in devices and, over all the spectra, for a change of channel", "least_change_taken_as_resolved": "0.45 eV"}}, "failed": {"a barrier's change between two contacts, against spectra": "an error in a change of 0.23 eV, against a bar of 0.40 and 0.20 for predicting no change, though it beat that against devices"}}, "limits": "This is an ideal, clean and static contact to an undoped sheet, unlike a metal that is evaporated straight onto one. The free sheet's edges are moved rigidly, which leaves out the contact's screening of the gap and the mixing of their states. Barriers read from transistors can be far lower. Only pure Fe, Co and Ni have spin, and no charge density wave is looked for, though a contact's free top layer can relax into one. The sheet can shift one thin slab's work function by up to about 0.3 eV.", "definitions": "The electron barrier is the sheet's conduction edge less the Fermi level, and the hole barrier the Fermi level less its valence edge. The spacing is between the two facing planes of atoms. The work of separation parts the two without letting either relax.", "free_sheet": {"structure": "1T", "lattice_A": [3.754, 3.754], "ionisation_energy_eV": 5.908, "electron_affinity_eV": 4.772}, "values": {"electron_barrier_eV": 0.295, "hole_barrier_eV": 0.841, "work_function_of_slab_underside_eV": 4.873, "vacuum_level_change_on_adding_sheet_eV": 0.167, "rigid_work_of_separation_J_per_m2": 0.362, "spacing_between_outer_planes_A": 3.208}, "cells": [{"contact_thickness": "5 planes", "contact_strains": [0.0081, -0.0122], "area_A2": 122.08, "weight": 0.5, "values": {"electron_barrier_eV": 0.313, "hole_barrier_eV": 0.823, "work_function_of_slab_underside_eV": 4.971, "vacuum_level_change_on_adding_sheet_eV": 0.091, "rigid_work_of_separation_J_per_m2": 0.35, "spacing_between_outer_planes_A": 3.237}, "largest_force_eV_per_A": 0.018, "structure_from_learned_potential": {"cell_A": [[-0.0, 6.503, 0.0], [-18.772, 0.0, 0.0], [0.0, 0.0, 28.128]], "symbols": ["Hf", "Se", "Se", "Hf", "Se", "Se", "Hf", "Se", "Se", "Hf", "Se", "Se", "Hf", "Se", "Se", "Hf", "Se", "Se", "Hf", "Se", "Se", "Hf", "Se", "Se", "Hf", "Se", "Se", "Hf", "Se", "Se", "Si", "Si", "Si", "Si", "Si", "Si", "Si", "Si", "Si", "Si", "Si", "Si", "Ni", "Ni", "Ni", "Ni", "Ni", "Ni", "Si", "Si", "Si", "Si", "Si", "Si", "Si", "Si", "Si", "Si", "Si", "Si", "Ni", "Ni", "Ni", "Ni", "Ni", "Ni", "Si", "Si", "Si", "Si", "Si", "Si", "Si", "Si", "Si", "Si", "Si", "Si", "Ni", "Ni", "Ni", "Ni", "Ni", "Ni", "Si", "Si", "Si", "Si", "Si", "Si", "Si", "Si", "Si", "Si", "Si", "Si", "Ni", "Ni", "Ni", "Ni", "Ni", "Ni", "Si", "Si", "Si", "Si", "Si", "Si", "Si", "Si", "Si", "Si", "Si", "Si", "Ni", "Ni", "Ni", "Ni", "Ni", "Ni"], "positions_A": [[-22.178, 3.943, 19.363], [-22.165, 6.114, 20.903], [-20.289, 5.036, 17.8], [-24.058, 7.187, 19.371], [-24.016, 9.348, 20.943], [-22.188, 8.274, 17.798], [-18.421, 3.965, 19.399], [-18.463, 6.128, 20.952], [-16.488, 5.039, 17.902], [-20.294, 7.206, 19.353], [-20.309, 9.364, 20.915], [-18.364, 8.306, 17.802], [-14.668, 3.956, 19.546], [-14.716, 6.132, 21.086], [-12.769, 5.042, 18.017], [-16.541, 7.21, 19.462], [-16.604, 9.378, 21.016], [-14.624, 8.3, 17.98], [-10.91, 3.949, 19.584], [-10.895, 6.127, 21.128], [-9.08, 5.028, 17.973], [-12.792, 7.205, 19.591], [-12.806, 9.383, 21.128], [-10.932, 8.29, 18.01], [-7.167, 3.933, 19.465], [-7.098, 6.11, 21.001], [-5.325, 4.992, 17.798], [-9.043, 7.19, 19.538], [-8.989, 9.365, 21.083], [-7.225, 8.277, 17.885], [-3.086, 4.261, 14.727], [0.038, -0.084, 14.721], [-6.205, 2.098, 14.75], [-12.474, 4.261, 14.768], [-9.355, -0.065, 14.734], [-15.593, 2.095, 14.746], [-4.725, 6.596, 14.728], [-1.618, 2.243, 14.729], [-7.874, 4.408, 14.729], [-14.112, 0.064, 14.73], [-10.992, 2.248, 14.783], [-17.252, 4.414, 14.751], [-2.347, 6.502, 14.642], [-17.997, 2.163, 14.703], [-5.474, 4.345, 14.694], [-11.732, 6.504, 14.634], [-8.601, 2.17, 14.649], [-14.864, 4.329, 14.639], [-3.129, 1.084, 12.834], [-18.772, 3.252, 12.834], [-6.257, 5.419, 12.834], [-12.515, 1.084, 12.834], [-9.386, 3.252, 12.834], [-15.644, 5.419, 12.834], [-4.693, 3.252, 12.834], [-1.564, 5.419, 12.834], [-7.822, 1.084, 12.834], [-14.079, 3.252, 12.834], [-10.95, 5.419, 12.834], [-17.208, 1.084, 12.834], [-2.346, 3.252, 12.691], [-17.99, 5.419, 12.691], [-5.475, 1.084, 12.691], [-11.733, 3.252, 12.691], [-8.604, 5.419, 12.691], [-14.861, 1.084, 12.691], [-3.129, 4.335, 10.86], [-18.772, 6.503, 10.86], [-6.257, 2.168, 10.86], [-12.515, 4.335, 10.86], [-9.386, 6.503, 10.86], [-15.644, 2.168, 10.86], [-4.693, 6.503, 10.86], [-1.564, 2.168, 10.86], [-7.822, 4.335, 10.86], [-14.079, 0.0, 10.86], [-10.95, 2.168, 10.86], [-17.208, 4.335, 10.86], [-2.346, 6.503, 10.877], [-17.99, 2.168, 10.877], [-5.475, 4.335, 10.877], [-11.733, 6.503, 10.877], [-8.604, 2.168, 10.877], [-14.861, 4.335, 10.877], [-3.129, 1.084, 8.927], [-18.772, 3.252, 8.927], [-6.257, 5.419, 8.927], [-12.515, 1.084, 8.927], [-9.386, 3.252, 8.927], [-15.644, 5.419, 8.927], [-4.693, 3.252, 8.927], [-1.564, 5.419, 8.927], [-7.822, 1.084, 8.927], [-14.079, 3.252, 8.927], [-10.95, 5.419, 8.927], [-17.208, 1.084, 8.927], [-2.346, 3.252, 9.014], [-17.99, 5.419, 9.014], [-5.475, 1.084, 9.014], [-11.733, 3.252, 9.014], [-8.604, 5.419, 9.014], [-14.861, 1.084, 9.014], [-3.129, 4.335, 7.0], [-18.772, 6.503, 7.0], [-6.257, 2.168, 7.0], [-12.515, 4.335, 7.0], [-9.386, 0.0, 7.0], [-15.644, 2.168, 7.0], [-4.693, 0.0, 7.0], [-1.564, 2.168, 7.0], [-7.822, 4.335, 7.0], [-14.079, 0.0, 7.0], [-10.95, 2.168, 7.0], [-17.208, 4.335, 7.0], [-2.346, 6.503, 7.121], [-17.99, 2.168, 7.121], [-5.475, 4.335, 7.121], [-11.733, 6.503, 7.121], [-8.604, 2.168, 7.121], [-14.861, 4.335, 7.121]]}, "structure_after_dft": {"cell_A": [[-0.0, 6.503, 0.0], [-18.772, 0.0, 0.0], [0.0, 0.0, 28.128]], "symbols": ["Hf", "Se", "Se", "Hf", "Se", "Se", "Hf", "Se", "Se", "Hf", "Se", "Se", "Hf", "Se", "Se", "Hf", "Se", "Se", "Hf", "Se", "Se", "Hf", "Se", "Se", "Hf", "Se", "Se", "Hf", "Se", "Se", "Si", "Si", "Si", "Si", "Si", "Si", "Si", "Si", "Si", "Si", "Si", "Si", "Ni", "Ni", "Ni", "Ni", "Ni", "Ni", "Si", "Si", "Si", "Si", "Si", "Si", "Si", "Si", "Si", "Si", "Si", "Si", "Ni", "Ni", "Ni", "Ni", "Ni", "Ni", "Si", "Si", "Si", "Si", "Si", "Si", "Si", "Si", "Si", "Si", "Si", "Si", "Ni", "Ni", "Ni", "Ni", "Ni", "Ni", "Si", "Si", "Si", "Si", "Si", "Si", "Si", "Si", "Si", "Si", "Si", "Si", "Ni", "Ni", "Ni", "Ni", "Ni", "Ni", "Si", "Si", "Si", "Si", "Si", "Si", "Si", "Si", "Si", "Si", "Si", "Si", "Ni", "Ni", "Ni", "Ni", "Ni", "Ni"], "positions_A": [[-22.184, 3.946, 19.351], [-22.164, 6.108, 20.908], [-20.28, 5.038, 17.801], [-24.063, 7.185, 19.382], [-24.006, 9.347, 20.952], [-22.196, 8.273, 17.801], [-18.419, 3.971, 19.4], [-18.466, 6.131, 20.96], [-16.467, 5.048, 17.93], [-20.3, 7.213, 19.354], [-20.311, 9.37, 20.914], [-18.359, 8.301, 17.821], [-14.666, 3.96, 19.592], [-14.724, 6.136, 21.128], [-12.766, 5.045, 18.064], [-16.537, 7.221, 19.482], [-16.614, 9.381, 21.043], [-14.606, 8.309, 18.02], [-10.914, 3.939, 19.64], [-10.897, 6.124, 21.181], [-9.101, 5.024, 18.018], [-12.792, 7.202, 19.641], [-12.812, 9.381, 21.184], [-10.938, 8.288, 18.062], [-7.172, 3.927, 19.486], [-7.088, 6.104, 21.031], [-5.346, 4.996, 17.816], [-9.044, 7.182, 19.584], [-8.982, 9.36, 21.128], [-7.246, 8.269, 17.916], [-3.083, 4.25, 14.696], [0.042, -0.096, 14.698], [-6.198, 2.093, 14.711], [-12.473, 4.252, 14.719], [-9.345, -0.071, 14.708], [-15.6, 2.08, 14.709], [-4.731, 6.6, 14.696], [-1.618, 2.251, 14.702], [-7.869, 4.422, 14.706], [-14.12, 0.07, 14.708], [-10.991, 2.253, 14.726], [-17.263, 4.41, 14.704], [-2.348, 6.501, 14.64], [-17.998, 2.159, 14.677], [-5.469, 4.345, 14.671], [-11.731, 6.504, 14.635], [-8.596, 2.176, 14.642], [-14.87, 4.327, 14.636], [-3.129, 1.084, 12.815], [-18.772, 3.252, 12.815], [-6.257, 5.419, 12.815], [-12.515, 1.084, 12.815], [-9.386, 3.252, 12.815], [-15.644, 5.419, 12.815], [-4.693, 3.252, 12.815], [-1.564, 5.419, 12.815], [-7.822, 1.084, 12.815], [-14.079, 3.252, 12.815], [-10.95, 5.419, 12.815], [-17.208, 1.084, 12.815], [-2.346, 3.252, 12.691], [-17.99, 5.419, 12.691], [-5.475, 1.084, 12.691], [-11.733, 3.252, 12.691], [-8.604, 5.419, 12.691], [-14.861, 1.084, 12.691], [-3.129, 4.335, 10.85], [-18.772, 6.503, 10.85], [-6.257, 2.168, 10.85], [-12.515, 4.335, 10.85], [-9.386, 6.503, 10.85], [-15.644, 2.168, 10.85], [-4.693, 6.503, 10.85], [-1.564, 2.168, 10.85], [-7.822, 4.335, 10.85], [-14.079, 0.0, 10.85], [-10.95, 2.168, 10.85], [-17.208, 4.335, 10.85], [-2.346, 6.503, 10.864], [-17.99, 2.168, 10.864], [-5.475, 4.335, 10.864], [-11.733, 6.503, 10.864], [-8.604, 2.168, 10.864], [-14.861, 4.335, 10.864], [-3.129, 1.084, 8.922], [-18.772, 3.252, 8.922], [-6.257, 5.419, 8.922], [-12.515, 1.084, 8.922], [-9.386, 3.252, 8.922], [-15.644, 5.419, 8.922], [-4.693, 3.252, 8.922], [-1.564, 5.419, 8.922], [-7.822, 1.084, 8.922], [-14.079, 3.252, 8.922], [-10.95, 5.419, 8.922], [-17.208, 1.084, 8.922], [-2.346, 3.252, 8.996], [-17.99, 5.419, 8.996], [-5.475, 1.084, 8.996], [-11.733, 3.252, 8.996], [-8.604, 5.419, 8.996], [-14.861, 1.084, 8.996], [-3.129, 4.335, 7.018], [-18.772, 6.503, 7.018], [-6.257, 2.168, 7.018], [-12.515, 4.335, 7.018], [-9.386, 0.0, 7.018], [-15.644, 2.168, 7.018], [-4.693, 0.0, 7.018], [-1.564, 2.168, 7.018], [-7.822, 4.335, 7.018], [-14.079, 0.0, 7.018], [-10.95, 2.168, 7.018], [-17.208, 4.335, 7.018], [-2.346, 6.503, 7.109], [-17.99, 2.168, 7.109], [-5.475, 4.335, 7.109], [-11.733, 6.503, 7.109], [-8.604, 2.168, 7.109], [-14.861, 4.335, 7.109]]}}, {"contact_thickness": "6 planes", "contact_strains": [0.0081, -0.0122], "area_A2": 122.08, "weight": 0.5, "values": {"electron_barrier_eV": 0.277, "hole_barrier_eV": 0.859, "work_function_of_slab_underside_eV": 4.775, "vacuum_level_change_on_adding_sheet_eV": 0.243, "rigid_work_of_separation_J_per_m2": 0.374, "spacing_between_outer_planes_A": 3.179}, "largest_force_eV_per_A": 0.014, "structure_from_learned_potential": {"cell_A": [[-0.0, 6.503, 0.0], [-18.772, 0.0, 0.0], [0.0, 0.0, 30.031]], "symbols": ["Hf", "Se", "Se", "Hf", "Se", "Se", "Hf", "Se", "Se", "Hf", "Se", "Se", "Hf", "Se", "Se", "Hf", "Se", "Se", "Hf", "Se", "Se", "Hf", "Se", "Se", "Hf", "Se", "Se", "Hf", "Se", "Se", "Si", "Si", "Si", "Si", "Si", "Si", "Si", "Si", "Si", "Si", "Si", "Si", "Ni", "Ni", "Ni", "Ni", "Ni", "Ni", "Si", "Si", "Si", "Si", "Si", "Si", "Si", "Si", "Si", "Si", "Si", "Si", "Ni", "Ni", "Ni", "Ni", "Ni", "Ni", "Si", "Si", "Si", "Si", "Si", "Si", "Si", "Si", "Si", "Si", "Si", "Si", "Ni", "Ni", "Ni", "Ni", "Ni", "Ni", "Si", "Si", "Si", "Si", "Si", "Si", "Si", "Si", "Si", "Si", "Si", "Si", "Ni", "Ni", "Ni", "Ni", "Ni", "Ni", "Si", "Si", "Si", "Si", "Si", "Si", "Si", "Si", "Si", "Si", "Si", "Si", "Ni", "Ni", "Ni", "Ni", "Ni", "Ni", "Si", "Si", "Si", "Si", "Si", "Si", "Si", "Si", "Si", "Si", "Si", "Si", "Ni", "Ni", "Ni", "Ni", "Ni", "Ni"], "positions_A": [[-22.212, 3.944, 21.233], [-22.198, 6.115, 22.773], [-20.318, 5.042, 19.675], [-24.095, 7.188, 21.244], [-24.045, 9.347, 22.817], [-22.222, 8.275, 19.672], [-18.451, 3.97, 21.276], [-18.5, 6.131, 22.832], [-16.51, 5.043, 19.792], [-20.325, 7.211, 21.23], [-20.344, 9.369, 22.788], [-18.388, 8.31, 19.681], [-14.698, 3.96, 21.446], [-14.753, 6.138, 22.984], [-12.801, 5.046, 19.918], [-16.571, 7.215, 21.352], [-16.643, 9.383, 22.905], [-14.65, 8.305, 19.879], [-10.943, 3.95, 21.484], [-10.924, 6.13, 23.028], [-9.12, 5.03, 19.867], [-12.824, 7.207, 21.494], [-12.838, 9.386, 23.031], [-10.967, 8.291, 19.908], [-7.2, 3.933, 21.346], [-7.125, 6.11, 22.883], [-5.362, 4.991, 19.669], [-9.078, 7.192, 21.431], [-9.014, 9.368, 22.975], [-7.269, 8.278, 19.765], [-3.082, 4.255, 16.604], [0.042, -0.09, 16.6], [-6.201, 2.094, 16.625], [-12.47, 4.256, 16.645], [-9.35, -0.07, 16.618], [-15.591, 2.089, 16.625], [-4.729, 6.599, 16.606], [-1.622, 2.247, 16.608], [-7.878, 4.413, 16.609], [-14.118, 0.069, 16.613], [-10.995, 2.251, 16.66], [-17.256, 4.416, 16.631], [-2.348, 6.5, 16.546], [-17.999, 2.161, 16.604], [-5.474, 4.345, 16.598], [-11.732, 6.503, 16.538], [-8.6, 2.17, 16.555], [-14.866, 4.328, 16.542], [-3.129, 1.084, 14.741], [-18.772, 3.252, 14.741], [-6.257, 5.419, 14.741], [-12.515, 1.084, 14.741], [-9.386, 3.252, 14.741], [-15.644, 5.419, 14.741], [-4.693, 3.252, 14.741], [-1.564, 5.419, 14.741], [-7.822, 1.084, 14.741], [-14.079, 3.252, 14.741], [-10.95, 5.419, 14.741], [-17.208, 1.084, 14.741], [-2.346, 3.252, 14.555], [-17.99, 5.419, 14.555], [-5.475, 1.084, 14.555], [-11.733, 3.252, 14.555], [-8.604, 5.419, 14.555], [-14.861, 1.084, 14.555], [-3.129, 4.335, 12.733], [-18.772, 6.503, 12.733], [-6.257, 2.168, 12.733], [-12.515, 4.335, 12.733], [-9.386, 6.503, 12.733], [-15.644, 2.168, 12.733], [-4.693, 6.503, 12.733], [-1.564, 2.168, 12.733], [-7.822, 4.335, 12.733], [-14.079, 0.0, 12.733], [-10.95, 2.168, 12.733], [-17.208, 4.335, 12.733], [-2.346, 6.503, 12.797], [-17.99, 2.168, 12.797], [-5.475, 4.335, 12.797], [-11.733, 6.503, 12.797], [-8.604, 2.168, 12.797], [-14.861, 4.335, 12.797], [-3.129, 1.084, 10.876], [-18.772, 3.252, 10.876], [-6.257, 5.419, 10.876], [-12.515, 1.084, 10.876], [-9.386, 3.252, 10.876], [-15.644, 5.419, 10.876], [-4.693, 3.252, 10.876], [-1.564, 5.419, 10.876], [-7.822, 1.084, 10.876], [-14.079, 3.252, 10.876], [-10.95, 5.419, 10.876], [-17.208, 1.084, 10.876], [-2.346, 3.252, 10.819], [-17.99, 5.419, 10.819], [-5.475, 1.084, 10.819], [-11.733, 3.252, 10.819], [-8.604, 5.419, 10.819], [-14.861, 1.084, 10.819], [-3.129, 4.335, 8.893], [-18.772, 6.503, 8.893], [-6.257, 2.168, 8.893], [-12.515, 4.335, 8.893], [-9.386, 0.0, 8.893], [-15.644, 2.168, 8.893], [-4.693, 0.0, 8.893], [-1.564, 2.168, 8.893], [-7.822, 4.335, 8.893], [-14.079, 0.0, 8.893], [-10.95, 2.168, 8.893], [-17.208, 4.335, 8.893], [-2.346, 6.503, 9.04], [-17.99, 2.168, 9.04], [-5.475, 4.335, 9.04], [-11.733, 6.503, 9.04], [-8.604, 2.168, 9.04], [-14.861, 4.335, 9.04], [-3.129, 1.084, 7.0], [-18.772, 3.252, 7.0], [-6.257, 5.419, 7.0], [-12.515, 1.084, 7.0], [-9.386, 3.252, 7.0], [-15.644, 5.419, 7.0], [-4.693, 3.252, 7.0], [-1.564, 5.419, 7.0], [-7.822, 1.084, 7.0], [-14.079, 3.252, 7.0], [-10.95, 5.419, 7.0], [-17.208, 1.084, 7.0], [-2.346, 3.252, 7.092], [-17.99, 5.419, 7.092], [-5.475, 1.084, 7.092], [-11.733, 3.252, 7.092], [-8.604, 5.419, 7.092], [-14.861, 1.084, 7.092]]}, "structure_after_dft": {"cell_A": [[-0.0, 6.503, 0.0], [-18.772, 0.0, 0.0], [0.0, 0.0, 30.031]], "symbols": ["Hf", "Se", "Se", "Hf", "Se", "Se", "Hf", "Se", "Se", "Hf", "Se", "Se", "Hf", "Se", "Se", "Hf", "Se", "Se", "Hf", "Se", "Se", "Hf", "Se", "Se", "Hf", "Se", "Se", "Hf", "Se", "Se", "Si", "Si", "Si", "Si", "Si", "Si", "Si", "Si", "Si", "Si", "Si", "Si", "Ni", "Ni", "Ni", "Ni", "Ni", "Ni", "Si", "Si", "Si", "Si", "Si", "Si", "Si", "Si", "Si", "Si", "Si", "Si", "Ni", "Ni", "Ni", "Ni", "Ni", "Ni", "Si", "Si", "Si", "Si", "Si", "Si", "Si", "Si", "Si", "Si", "Si", "Si", "Ni", "Ni", "Ni", "Ni", "Ni", "Ni", "Si", "Si", "Si", "Si", "Si", "Si", "Si", "Si", "Si", "Si", "Si", "Si", "Ni", "Ni", "Ni", "Ni", "Ni", "Ni", "Si", "Si", "Si", "Si", "Si", "Si", "Si", "Si", "Si", "Si", "Si", "Si", "Ni", "Ni", "Ni", "Ni", "Ni", "Ni", "Si", "Si", "Si", "Si", "Si", "Si", "Si", "Si", "Si", "Si", "Si", "Si", "Ni", "Ni", "Ni", "Ni", "Ni", "Ni"], "positions_A": [[-22.214, 3.949, 21.169], [-22.198, 6.11, 22.72], [-20.307, 5.041, 19.62], [-24.096, 7.186, 21.195], [-24.035, 9.344, 22.77], [-22.23, 8.275, 19.616], [-18.446, 3.981, 21.23], [-18.51, 6.137, 22.789], [-16.485, 5.055, 19.777], [-20.329, 7.221, 21.172], [-20.348, 9.371, 22.734], [-18.376, 8.309, 19.645], [-14.694, 3.966, 21.457], [-14.766, 6.142, 22.99], [-12.798, 5.049, 19.933], [-16.564, 7.229, 21.33], [-16.66, 9.387, 22.889], [-14.629, 8.315, 19.88], [-10.944, 3.94, 21.509], [-10.923, 6.127, 23.046], [-9.149, 5.024, 19.867], [-12.821, 7.204, 21.512], [-12.847, 9.385, 23.053], [-10.979, 8.291, 19.926], [-7.204, 3.927, 21.318], [-7.109, 6.102, 22.861], [-5.389, 4.988, 19.627], [-9.076, 7.181, 21.437], [-9.002, 9.361, 22.978], [-7.297, 8.267, 19.744], [-3.084, 4.252, 16.577], [0.04, -0.094, 16.578], [-6.2, 2.097, 16.592], [-12.476, 4.254, 16.599], [-9.346, -0.07, 16.591], [-15.605, 2.082, 16.595], [-4.729, 6.598, 16.576], [-1.616, 2.248, 16.584], [-7.866, 4.421, 16.588], [-14.118, 0.07, 16.589], [-10.986, 2.252, 16.609], [-17.261, 4.407, 16.588], [-2.348, 6.5, 16.562], [-18.001, 2.157, 16.607], [-5.468, 4.348, 16.602], [-11.731, 6.504, 16.557], [-8.593, 2.176, 16.567], [-14.871, 4.327, 16.557], [-3.129, 1.084, 14.741], [-18.772, 3.252, 14.741], [-6.257, 5.419, 14.741], [-12.515, 1.084, 14.741], [-9.386, 3.252, 14.741], [-15.644, 5.419, 14.741], [-4.693, 3.252, 14.741], [-1.564, 5.419, 14.741], [-7.822, 1.084, 14.741], [-14.079, 3.252, 14.741], [-10.95, 5.419, 14.741], [-17.208, 1.084, 14.741], [-2.346, 3.252, 14.55], [-17.99, 5.419, 14.55], [-5.475, 1.084, 14.55], [-11.733, 3.252, 14.55], [-8.604, 5.419, 14.55], [-14.861, 1.084, 14.55], [-3.129, 4.335, 12.727], [-18.772, 6.503, 12.727], [-6.257, 2.168, 12.727], [-12.515, 4.335, 12.727], [-9.386, 6.503, 12.727], [-15.644, 2.168, 12.727], [-4.693, 6.503, 12.727], [-1.564, 2.168, 12.727], [-7.822, 4.335, 12.727], [-14.079, 0.0, 12.727], [-10.95, 2.168, 12.727], [-17.208, 4.335, 12.727], [-2.346, 6.503, 12.813], [-17.99, 2.168, 12.813], [-5.475, 4.335, 12.813], [-11.733, 6.503, 12.813], [-8.604, 2.168, 12.813], [-14.861, 4.335, 12.813], [-3.129, 1.084, 10.888], [-18.772, 3.252, 10.888], [-6.257, 5.419, 10.888], [-12.515, 1.084, 10.888], [-9.386, 3.252, 10.888], [-15.644, 5.419, 10.888], [-4.693, 3.252, 10.888], [-1.564, 5.419, 10.888], [-7.822, 1.084, 10.888], [-14.079, 3.252, 10.888], [-10.95, 5.419, 10.888], [-17.208, 1.084, 10.888], [-2.346, 3.252, 10.806], [-17.99, 5.419, 10.806], [-5.475, 1.084, 10.806], [-11.733, 3.252, 10.806], [-8.604, 5.419, 10.806], [-14.861, 1.084, 10.806], [-3.129, 4.335, 8.897], [-18.772, 6.503, 8.897], [-6.257, 2.168, 8.897], [-12.515, 4.335, 8.897], [-9.386, 0.0, 8.897], [-15.644, 2.168, 8.897], [-4.693, 0.0, 8.897], [-1.564, 2.168, 8.897], [-7.822, 4.335, 8.897], [-14.079, 0.0, 8.897], [-10.95, 2.168, 8.897], [-17.208, 4.335, 8.897], [-2.346, 6.503, 9.05], [-17.99, 2.168, 9.05], [-5.475, 4.335, 9.05], [-11.733, 6.503, 9.05], [-8.604, 2.168, 9.05], [-14.861, 4.335, 9.05], [-3.129, 1.084, 7.044], [-18.772, 3.252, 7.044], [-6.257, 5.419, 7.044], [-12.515, 1.084, 7.044], [-9.386, 3.252, 7.044], [-15.644, 5.419, 7.044], [-4.693, 3.252, 7.044], [-1.564, 5.419, 7.044], [-7.822, 1.084, 7.044], [-14.079, 3.252, 7.044], [-10.95, 5.419, 7.044], [-17.208, 1.084, 7.044], [-2.346, 3.252, 7.088], [-17.99, 5.419, 7.088], [-5.475, 1.084, 7.088], [-11.733, 3.252, 7.088], [-8.604, 5.419, 7.088], [-14.861, 1.084, 7.088]]}}], "run_times": ["starting structure from the learned potential PET-MAD, 2 runs (120 to 138 atoms): 75 to 79 s each on 16 vCPUs (AMD EPYC).", "r²SCAN+rVV10 relaxation in our DFT code, 2 runs (120 to 138 atoms): 671 to 724 s each on 60 vCPUs (Intel Xeon).", "r²SCAN+rVV10 single point in our DFT code, 2 runs (120 to 138 atoms): 172 to 209 s each on 60 vCPUs (AMD EPYC).", "r²SCAN+rVV10 single points on the whole and its two parts in our DFT code, 2 runs (120 to 138 atoms): 232 to 280 s each on 60 vCPUs (AMD EPYC)."]}